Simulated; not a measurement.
{"formula": "Mg0.75Ag0.25Te", "space_group": "P6_3mc", "property": "random alloy", "of": {"alloy": "Mg1-xAgxTe", "x": 0.25}, "method": {"name": "r²SCAN+rVV10 on a special quasirandom cell of 64 atoms, at 0 K and without the entropy of mixing", "program": "The DFT code, and icet 4.0 for the arrangement", "known_error": "We have no test on such alloys, and in our tests on eight alloys of two metals, the mixing energy missed the measured or fitted one by 17 meV per atom on average, and by 48 in Cu–Au."}, "notes": ["The distances are means over each shared site's 4 nearest atoms.", "The formation energy is relative to fcc Ag, hcp Mg and trigonal Te."], "caution": "Some of these results are doubtful; see the notes after them.", "structure": {"cell": {"a": 4.515, "c": 7.429}, "sites": [[{"Mg": 0.75, "Ag": 0.25}, "2b", "1/3", "2/3", 0], ["Te", "2b", "1/3", "2/3", 0.3728]], "relaxed_in": "r²SCAN+rVV10", "starting_structure": "one between the relaxed MgTe and AgTe, both begun in the structure of MgTe, which is a measured one from the Crystallography Open Database"}, "values": {"mixing_energy_meV_per_atom": 51.5, "interaction_parameter_eV_per_shared_site": 0.55, "formation_energy_eV_per_atom": -0.69, "net_spin_moment_μB_per_atom": 0.01, "density_g_per_cm3": 4.38, "volume_Å3_per_atom": 32.77, "volume_above_vegards_law_percent": 1.2, "mean_nearest_neighbour_distances_Å": {"Mg–Te": 2.78, "Ag–Te": 2.75}}, "ground_state": {"method": "r²SCAN+rVV10", "program": "dft", "energy_above_hull_meV_per_atom": 103}, "notes_on_the_results": {"notes": ["The cell has no gap in r²SCAN+rVV10, so HSE06 wasn't run.", "AgTe keeps this space group, but differs much from MgTe in its atoms' places or its cell's shape, and the mixing energy and Vegard's law are taken from that form.", "Among measured and predicted phases the hull is of MgTe (P6_3mc), Ag2Te (P2_1/c) and MgTe2 (Pa-3), and lies 51 meV per atom below those end members.", "The mixing energy takes the end members on the cell's own k-points, and would be 51.6 meV per atom with them on their usual meshes. In our tests on small cells of metals, the k-points left errors of up to 4 meV per atom in the mixing energy.", "Neither end member was found to have moments, and the cell was started with parallel spins on Ag. Another cell, which was started without spin, gave a mixing energy of 51.6 meV per atom, at x = 0.25. No other start was tried, so a lower state may exist.", "The structure is the supercell's average, in MgTe's symmetry, and the atoms lie up to 0.25 Å from its sites. A learned potential took the relaxation's first steps, and DFT finished it."]}, "run_times": {"this_property": ["r²SCAN+rVV10 single point, 3 runs (4 atoms): from 4 s (75 k-points) to 5 s (320 k-points) on 4 vCPUs (Intel Xeon 6975P-C), summing to 14 s.", "r²SCAN+rVV10 relaxation (4 atoms, 75 k-points, 4 steps): 7 s on 4 vCPUs (AMD EPYC 9R45).", "r²SCAN+rVV10 single point with band energies, 2 runs (4 atoms, 75 k-points): 4 s (bands at 3 k-points) and 14 s (bands at 60 k-points) on 4 vCPUs (Intel Xeon).", "r²SCAN+rVV10+SOC single point with band energies (4 atoms, 75 k-points, bands at 9 k-points): 8 s on 4 vCPUs (Intel Xeon 6975P-C).", "r²SCAN+rVV10+SOC single point with band energies (4 atoms, 75 k-points, with a search for the band edges over many further k-points): 5 s on 16 vCPUs (AMD EPYC).", "The learned potential PET-MAD, first guess at the structure, which DFT may not use (4 atoms): 13 s on 4 vCPUs (AMD EPYC).", "r²SCAN+rVV10 single point, 10 runs (4 atoms): from 8 s (500 k-points, light settings) to 21 s (1,024 k-points) on 4 vCPUs (AMD EPYC), summing to 2.0 min.", "r²SCAN+rVV10 single point, 5 runs: from 8 s (8 atoms, 243 k-points, spin-polarised, light settings) to 9.6 min (64 atoms, 4×4×4 k-mesh, spin-polarised) on 16 vCPUs (AMD EPYC), summing to 14 min.", "r²SCAN+rVV10 relaxation, 2 runs (4 atoms, 405 k-points): 10 s (2 steps) and 26 s (9 steps) on 4 vCPUs (AMD EPYC).", "r²SCAN+rVV10 relaxation, 4 runs: from 29 s (4 atoms, 2,304 k-points, 11 steps) to 8.4 min (64 atoms, 3×3×3 k-mesh, spin-polarised, 6 steps) on 16 vCPUs (AMD EPYC), summing to 20 min.", "r²SCAN+rVV10 single point with band energies (4 atoms, 500 k-points, bands at 158 k-points): 12 s on 4 vCPUs (AMD EPYC).", "The learned potential PET-OMat, relaxations of the shaken end members, with the choice of their supercell (64 atoms): 31 s on 4 vCPUs (AMD EPYC).", "icet and the learned potential PET-OMat, search for a special quasirandom structure, and its relaxation to start DFT from (64 atoms): 40 s on 4 vCPUs (AMD EPYC).", "Together these used 9.4 vCPU-hours.", "Of these, the runs added for a random alloy's supercell (methods run: r²SCAN+rVV10, a learned potential) used 9.3 vCPU-hours.", "A calculation may also rest on runs that weren't added for it.", "Its runs, timed or not, include those on its pure end members."]}}